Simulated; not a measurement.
{"formula": "Zr4CoZn", "space_group": "P4/mcc", "property": "magnetic ordering temperature, exchange couplings and magnons", "method": {"name": "r²SCAN linear response, with a classical Monte Carlo", "program": "The DFT code and UppASD 6.0.2"}, "notes": ["The spins are turned slightly, with all the electrons free to relax, and the energy is mapped on E = −Σ J e·e over pairs of unit vectors, so a positive J favours parallel spins.", "The model leaves out anisotropy, which can hold a collinear order against a small gain.", "The Curie–Weiss temperature is much rougher than an ordering temperature, and can have the wrong sign where couplings compete.", "A coupling's neighbours are the number of such pairs that an atom of its first site has, on average.", "The remaining notes are on the crystal's structure and ground state.", "r²SCAN puts the magnetic metals Cr, Fe and Co too low in energy beside many of their compounds, so one that has been made can seem unstable, most of all where that element is among its competing phases."], "caution": "Some of these results are doubtful; see the notes after them.", "structure": {"cell": {"a": 6.576, "c": 5.346}, "sites": [["Zr", "8m", 0.1498, 0.3248, 0], ["Co", "2a", 0, 0, 0.25], ["Zn", "2c", 0.5, 0.5, 0.25]], "relaxed_in": "r²SCAN", "starting_structure": "a calculated one from the Alexandria database"}, "values": {"curie_temperature_K": null, "mean_field_temperature_K": null, "curie_weiss_temperature_K": 30, "model_keeps_the_order": false, "magnon_bandwidth_meV": null, "mean_spins_with_what_they_induce_μB": {"Co": 0.52}, "chief_couplings": [{"pair": "Co–Co", "distance_Å": 2.67, "neighbours": 2, "J_meV": 2.31}, {"pair": "Co–Co", "distance_Å": 5.35, "neighbours": 2, "J_meV": -0.45}, {"pair": "Co–Co", "distance_Å": 7.1, "neighbours": 8, "J_meV": 0.18}, {"pair": "Co–Co", "distance_Å": 8.47, "neighbours": 8, "J_meV": 0.05}, {"pair": "Co–Co", "distance_Å": 9.3, "neighbours": 4, "J_meV": 0.18}, {"pair": "Co–Co", "distance_Å": 9.68, "neighbours": 8, "J_meV": 0.11}, {"pair": "Co–Co", "distance_Å": 10.69, "neighbours": 2, "J_meV": -0.15}]}, "ground_state": {"method": "r²SCAN", "program": "dft", "energy_above_hull_meV_per_atom": 46, "magnetic_order": "ferromagnetic", "kind_of_order_is_decided_in_this_method": false}, "notes_on_the_results": {"notes": ["In this calculation it is a metal.", "All of one atom's couplings add up to: Co +7.66 meV. The model fades them out between 12 and 24 Å, and each sum is of the faded ones, though the chief couplings are given whole.", "Cooled in UppASD, the model ends in a spiral with a period of about 43 Å, 0.08 meV per spin below this order. That gain is 2.0% of the cooled state's energy. In that state the Co–Co pairs at 2.67 Å that are parallel in this order have a mean cosine of +0.92, and the Co–Co pairs at 10.69 Å that are parallel in this order have a mean cosine of 0.00.", "In a classical Monte Carlo (UppASD) the cooled state orders at 22 K, against 30 K in mean field. Since that state isn't the collinear order that was calculated, neither of its temperatures is given as a value. Couplings from small turns may not hold so far from the calculated order, so they suggest only that turning some spins would lower it. Moments this small change their size as they turn, which the model leaves out, so the temperatures may be wrong by a factor of two or more.", "The response is on a k-mesh of 432 points, with a smearing of 0.1 eV.", "A metal's distant couplings converge slowly. In our test on 142 metals of up to 16 atoms, by the force theorem, a k-mesh 1.5 times as fine, with the couplings faded out by 36 Å, changed the mean-field temperature by a median 1%. It changed those stiffnesses and magnon speeds that we would give as values by a median 3%, and one in ten by over 14%, and it reversed the order's stability against small turns in 9 of the metals.", "The remaining notes are on the crystal's structure and ground state.", "The magnetic order is undecided, since the lowest states are too close to rank with confidence. DFT often gives a metal weak moments that the real one lacks, so this one's may not be real."]}, "run_times": {"this_property": ["r²SCAN single point (12 atoms, 72 k-points, spin-polarised, light settings): 15 s on 4 vCPUs (AMD EPYC).", "r²SCAN single point with exchange couplings (12 atoms, 432 k-points, spin-polarised): 9.2 min on 16 vCPUs (Intel Xeon).", "UppASD, classical Heisenberg Monte Carlo temperature scan with the model's ground state (2 spins and 516 couplings per cell, supercells of some thousands of spins): 3.7 min on 2 vCPUs (Intel Xeon).", "Together these used 2.6 vCPU-hours."]}}